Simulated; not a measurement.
{"formula": "Zr6ZnIn", "space_group": "P4/mmm", "property": "plasma frequency and Fermi velocity", "method": {"name": "r²SCAN", "program": "The DFT code and BoltzTraP2 26.3.1", "known_error": "In our tests on 28 metals, its plasma frequencies missed the measured ones by 13% in the median and were mostly too high, most of all in the magnets Fe and FeSn, at 1.7 and 2.6 times the measured."}, "notes": ["BoltzTraP2 interpolated the bands from 288 irreducible k-points. The sums over the Fermi surface are at 300 K, without spin–orbit coupling. The plasma frequency is Drude's, unscreened. All electrons are taken to have one mean free path λ, which isn't calculated. Correlations that make electrons heavier are left out."], "values": {"plasma_frequency_eV": 3.51, "rms_fermi_velocity_1e5_m_per_s": 3.32, "resistivity_times_mean_free_path_1e-16_ohm_m2": 14.1, "lowest_plasma_frequency_eV": 3.5, "highest_plasma_frequency_eV": 3.52, "resistivity_times_mean_free_path_along_best_axis_1e-16_ohm_m2": 13.9, "resistivity_times_mean_free_path_along_worst_axis_1e-16_ohm_m2": 14.6}, "structure": {"cell": {"a": 4.41, "c": 8.79}, "sites": [["Zr", "1a", 0, 0, 0], ["Zr", "1b", 0, 0, 0.5], ["Zr", "4i", 0, 0.5, 0.2428], ["Zn", "1c", 0.5, 0.5, 0], ["In", "1d", 0.5, 0.5, 0.5]], "relaxed_in": "r²SCAN", "starting_structure": "a calculated one from the Alexandria database"}, "ground_state": {"method": "r²SCAN", "program": "dft", "energy_above_hull_meV_per_atom": 17, "magnetic_order": "none"}, "notes_on_the_results": {"notes": ["The plasma frequency is 3.52 eV in the ab plane and 3.50 along c, with a root mean square of 3.51. On their own k-mesh, these sums have 0.92 states per eV and atom at the Fermi level.", "The resistivity times λ is 13.9 × 10⁻¹⁶ Ω m² in the ab plane and 14.6 along c, with a harmonic mean of 14.1."]}, "run_times": {"this_property": ["r²SCAN single point with band energies, 2 runs (8 atoms, 294 k-points): 13 s (bands at 56 k-points) and 15 s (bands at 126 k-points) on 4 vCPUs (AMD EPYC).", "r²SCAN single point with band energies, 3 runs (8 atoms, 294 k-points): from 8 s (bands at 288 k-points) to 12 s (bands at 320 k-points) on 16 vCPUs (AMD EPYC), summing to 30 s.", "BoltzTraP2, band interpolation and Boltzmann transport, 3 runs (8 atoms): from 2 s (6 bands, 56 irreducible k-points) to 4 s (7 bands, 288 irreducible k-points) on 4 vCPUs (AMD EPYC), summing to 9 s.", "Together these used 10 vCPU-minutes."]}}